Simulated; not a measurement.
{"defect": "a dangling bond on O, backed by two Hf", "passivant": "H", "place": "1.6 Å into the amorphous HfO₂ from interface 1, monolayer WSe₂ under amorphous HfO₂", "stack": "amorphous HfO₂ on monolayer WSe₂", "series": ["H on the dangling bonds in a stack of amorphous HfO₂ on monolayer WSe₂"], "model": "The clean cell has 210 atoms and is 13.2 × 11.4 Å in the plane. It repeats 6 Å of monolayer WSe₂ and 14 Å of amorphous HfO₂, with no vacuum. The periodic stack alternates unstrained monolayer WSe₂ with amorphous HfO₂, whose outermost O atoms are 12 Å apart, across van der Waals gaps. Two Se atoms have weak bonds, of 3.2 and 3.3 Å, to exposed Hf. The oxide's faces have 2.7 hydroxyl groups per nm². The oxide was melted and quenched alone, between flat walls, on the learned potential NEP89, and then annealed on the learned potential PET-MAD, while a restraint kept the film from polarising along the normal. This one was chosen from 8 that r²SCAN+rVV10 relaxed, by their energies, gaps, built-in fields and odd coordinations. r²SCAN+rVV10 aged it by keeping whichever of 126 local disturbances lowered it, and relaxed its atoms and its period. It is one model of many possible local structures.", "method": "Plane-wave PAW DFT in our DFT code, with waves that fade out about a cutoff of 510 eV and end at 561, the one k-point (¼, ¼, ¼) and 0.01 eV of Gaussian smearing. The meta-GGA r²SCAN and the screened hybrid HSE06 each relaxed all the atoms, at a fixed lattice. In this stack r²SCAN has rVV10 and HSE06 has D3(BJ), and the others have no dispersion. In the model that corrects for periodic images, the sheet has its bulk crystal's permittivities over one layer's spacing, and a further 0.6 Å of vacuum, with smoothed edges, parts it from the insulator on each side. That width was fitted to the far atoms' potentials in 58 charged states of such stacks with glasses, and in five with h-BN. The learned potential PET-MAD, which knows no charge, relaxed 9 starts of the bare defect and 13 with the passivant, and proposed their forms. Rough neutral single points, and then the relaxed states' orbitals, suggested which charges could be stable with the Fermi level between about -1.6 and 3.2 eV on HSE06's scale below. No charge past ±4 was tried, nor past ±2 in a cell that differs from the clean one only by an O atom or an added H. r²SCAN relaxed the likeliest forms, and any that were built by rule, with the charge 0 or −1 when bare and 0 with the passivant. In each charge that the passivated one held, it also relaxed any new form among the lowest two that another learned potential found from those forms and 32 or more distortions. HSE06 relaxed the lowest of them, and further starts. Each charge's lowest state was then solved again with a free spin and a search for lower electronic states. A charge counts only if it stays at the defect, and its periodic images are removed by this study's own solution of Komsa and Pasquarello's model for layered dielectrics. The single points are only of the charges that HSE06 holds. So small a cell can't show a shallow level. A layer's band edges are calculated apart, in the same functional on a k-mesh, and lined up by the potential at its inner atoms. They are the bulk material's, and lack a thin layer's confinement, though a monolayer's are those of the lone sheet. A crystal's have r²SCAN's shift from spin–orbit coupling, which nothing else has, and a glass's lie in the tails of its bands. No energy has vibrations or temperature.", "known_errors": "Against 10 measured activation energies of H₂'s reaction with dangling bonds and of the H's loss, with zero-point terms, HSE06 was 0.35 eV off on average (16% of their size). That missed our marks, but beat predicting no change between like cases. The others' mean misses were: HISS 0.36 eV (17%), r²SCAN 0.39 eV (18%). At the Si and Ge of a channel, its barriers counted from H₂ in the gas were on average 0.33 eV too low (21%), and its energies to free an H atom 0.48 eV too high (18%). Some of the measured barriers count from H₂ dissolved in the oxide, which could move that first error by 0.1 eV (6%) either way. Those are all in Si, SiGe, SiC or SiO₂, and no other material's, passivant's or step's energy was checked. r²SCAN's anharmonic X–H stretches were on average 2.6% from 12 measured ones, some of them on free surfaces. That failed our check, as it did no better between like cases than predicting no change. Against 10 measured levels of dangling bonds at Si and SiC under SiO₂, HSE06 was 0.58 eV off on average (28% of the gap). That failed our check, as it did no better between like cases than predicting no change. On Si its +1/0 levels were on average 0.31 eV too low (28%), and its 0/−1 levels 0.13 eV too high (12%). On SiC those of a C adatom over a second-layer C, which may not be the measured centre, were 2.01 eV too high (62%). Against 46 measured levels of main-group defects in bulk crystals, placed in the middle of such stacks' channels, HSE06 gave a value for 43, and was 0.13 eV off on average (7% of the gap). That missed our marks, but beat predicting no change between like cases. Against 24 measured levels of transition metals placed likewise, HSE06 was 0.18 eV off on average (13% of the gap). That passed our check. Against 9 measured levels in insulators, which are less surely assigned, HSE06 gave a value for 7, and was 0.54 eV off on average (8% of the insulator's calculated gap), mostly too low. That missed our marks, but beat predicting no change between like cases. Against 36 measured valence offsets at insulators, HSE06 was 0.73 eV off on average (36% of their size), mostly too low. That missed our marks, but beat predicting no change between like cases. HSE06's isotropic hyperfine couplings were a median of 22% from 9 measured ones. That missed our marks, but beat predicting no change between like cases. A 4×4 k-mesh moved r²SCAN's formation energies of seven defects by up to 0.03 eV (about 1%) in a stack on Si that is 12 Å wide, and a Si vacancy's by 0.18 eV (about 5%) in one of 11 Å. The search for forms had one round unless the method says two, and it can miss a lower one, above all in a glass. After one round, a harder search put some charge over 0.1 eV lower in r²SCAN in 18 of 70 random defects, by 0.55 eV on average (19% of those formation energies) and up to 1.3. After two, a third round did so in 8 of 50 others, by 0.47 eV on average (23% of those formation energies) and up to 1.0. A state with fewer than two unpaired electrons had our DFT code's light search for lower electronic states, and its standard one lowered none of 180 such states. In 139 defects, VASP's r²SCAN levels on the same structures differed by 0.02 eV on average (0.8% of the first layer's HSE06 gap). In 73 cases drawn at random, a wider search from another seed found a passivated form over 0.1 eV lower in r²SCAN for 21, by up to 3.44 eV (74% of its binding energy). In 69 cases, VASP's r²SCAN binding energy on the same structures differed by 0.03 eV on average (0.5%).", "notes": ["The passivated site is the clean stack's own, which was built round this H.", "In each charge the search preferred forms in which the passivant stays as a cap on that atom. One with other bonds can be lower.", "The lone interstitial: In HSE06's charge +1 it brings the new bond O151–H211. In HSE06's charge −1 it brings the new bonds Hf71–H211, Hf72–H211 and Hf73–H211.", "Bare: The defect may have further levels in its own layer's wider gap, since a charge whose orbital lies in the bands of monolayer WSe₂ can't be kept on it here.", "Bare: At a level outside the gap of monolayer WSe₂, one of the two charges would in time give its carrier to those bands. It stays at the defect here, since this thin cell's gap is wider or its own atoms hold it.", "With the passivant: No other charge was run, as no form had an orbital at the defect that could take one in that range. This cell can't show a shallow level.", "With the passivant: The defect may have further levels in its own layer's wider gap, since a charge whose orbital lies in the bands of monolayer WSe₂ can't be kept on it here."], "conventions": "Edges, levels and orbitals count from each functional's own valence edge of monolayer WSe₂, where that layer comes nearest to the bare defect, though a lone interstitial inside that layer counts from the edge at its own place. A built-in field makes that edge vary with depth, which moves any energy that changes the charge. A binding energy is what it takes to remove the passivant, and a reaction energy is negative where passivation gives energy off. An energy at an edge or at mid-gap has the Fermi level there in monolayer WSe₂, and each defect in its lowest held charge. Atoms keep their numbers in the clean stack, added ones follow those, and z runs across the layers. Each near atom is at its periodic image nearest the defect, so a bond may cross the cell's edge. An IAO charge is an atom's charge in our DFT code's intrinsic atomic orbitals.", "band_edges_eV": {"HSE06": {"monolayer WSe₂": {"valence": 0.0, "conduction": 1.75}, "amorphous HfO₂": {"valence": -2.36, "conduction": 3.2}}, "HISS": {"monolayer WSe₂": {"valence": 0.0, "conduction": 1.82}, "amorphous HfO₂": {"valence": -2.89, "conduction": 3.46}}, "TASK": {"monolayer WSe₂": {"valence": 0.0, "conduction": 1.49}, "amorphous HfO₂": {"valence": -1.87, "conduction": 3.45}}, "r²SCAN": {"monolayer WSe₂": {"valence": 0.0, "conduction": 1.41}, "amorphous HfO₂": {"valence": -1.81, "conduction": 2.61}}}, "binding_energy_eV": {"against a free H atom": {"with both in charge 0": {"HSE06": 5.15, "HISS": 5.18}, "at the valence edge": {"HSE06": 4.26, "HISS": 4.33, "r²SCAN": 3.96}, "at mid-gap": {"HSE06": 3.39, "HISS": 3.42, "r²SCAN": 3.26}, "at the conduction edge": {"HSE06": 2.52, "HISS": 2.51, "r²SCAN": 2.55}}, "against interstitial H, as found at one place 5.3 Å into the amorphous HfO₂": {"at the valence edge, where HSE06 gives that the charge +1": {"HSE06": 1.25, "r²SCAN": 1.25}, "at mid-gap, where HSE06 gives that the charge +1": {"HSE06": 1.25, "r²SCAN": 1.25}, "at the conduction edge, where HSE06 gives that the charge −1": {"HSE06": 0.78, "r²SCAN": 0.97}}}, "reaction_energy_at_mid-gap_eV": {"exchanging atoms with H₂ molecules": {"HSE06": -1.12, "HISS": -1.16, "r²SCAN": -0.92}}, "effect on the gap of monolayer WSe₂": {"bare, it has the charge −1 across the gap, as a fixed charge or an ionised acceptor; with the passivant, it is neutral across the gap": ["HSE06", "HISS", "r²SCAN"]}, "lowest_held_charges_as_the_Fermi_level_rises_through_that_gap": {"bare": {"HSE06": ["−1"], "HISS": ["−1"], "TASK": ["−1"], "r²SCAN": ["−1"]}, "passivated": {"HSE06": ["0"], "HISS": ["0"], "r²SCAN": ["0"]}}, "charge_transition_levels_eV": {"bare": {"0/−1": {"HSE06": -0.89, "HISS": -0.85, "TASK": -1.14}}, "passivated": "No deep level was found."}, "agreement_of_the_functionals": {"spread_of_the_binding_energy_at_mid-gap": "0.16 eV, or 5% of HSE06's binding energy", "all_give_the_reaction_with_the_elements_one_sign": true, "all_give_one_effect_on_the_gap": true}, "bare_at_mid-gap_in_HSE06": [{"charge": "−1", "net_spin_moment_mu_B": 0, "atoms": [{"atom": "O159", "bonds_angstrom": {"Hf64": 1.975, "Hf74": 1.998}, "bond_angles_degrees": [102.9], "iao_charge": -0.76, "iao_charge_in_the_clean_stack": -0.78}], "largest_move_of_a_host_atom_angstrom": {"within 5 Å": 0.14, "beyond": 0.26}, "included_correction_for_periodic_images_eV": 0.06}], "passivated_in_HSE06": [{"charge": "0", "net_spin_moment_mu_B": 0, "atoms": [{"atom": "O159", "bonds_angstrom": {"H203": 0.963, "Hf74": 2.146, "Hf64": 2.178}, "bond_angles_degrees": [98.5, 117.7, 122.3], "iao_charge": -0.78, "iao_charge_in_the_clean_stack": -0.78}, {"atom": "H203", "bonds_angstrom": {"O159": 0.963}, "iao_charge": 0.38, "iao_charge_in_the_clean_stack": 0.38}], "distances_across_the_defect_angstrom": {"O159–H203": 0.96}, "largest_move_of_a_host_atom_angstrom": {"within 5 Å": 0.0, "beyond": 0.01}, "included_correction_for_periodic_images_eV": 0.0, "near_atoms_angstrom": {"H203": [0.04, -0.34, -0.34], "O159": [-0.04, 0.34, 0.34], "Hf74": [1.56, 0.87, 1.66], "Hf64": [-1.62, 0.1, 1.82], "O188": [-2.31, -1.07, 0.24], "H204": [-2.62, -0.73, -0.61], "O168": [2.23, -0.99, 1.37], "O193": [-0.34, 1.81, 2.19], "Se36": [0.2, -0.98, -2.82], "O109": [0.35, -0.35, 3.06], "Se39": [-1.44, 1.89, -2.8], "O101": [-1.96, -1.91, 2.54], "Se46": [1.85, 1.88, -2.77], "O174": [3.49, 1.25, 1.26], "Hf96": [1.48, -2.2, 2.93], "O162": [-3.44, 1.16, 1.66], "O176": [0.32, -3.64, 1.95], "O182": [2.04, 1.6, 3.56], "Hf73": [-0.64, 3.84, 2.22]}}], "hydrogen's_vibrations_in_r²SCAN": {"charge": "0", "stretches_with_only_that_bond's_atoms_moving_per_cm": [{"bond": "O159–H203", "length_angstrom": 0.968, "with_H": {"harmonic": 3691, "anharmonic_fundamental": 3488}, "with_D": {"harmonic": 2687, "anharmonic_fundamental": 2579}}], "harmonic_modes_of_its_H_with_all_other_atoms_held_per_cm": [589, 822, 3584], "their_zero_point_energy_eV": {"H": 0.31, "D": 0.219}}, "run_times": ["r²SCAN relaxation in our DFT code, 31 runs (209 to 211 atoms): 117 to 1,973 s each on 16 vCPUs (AMD EPYC, AMD EPYC 9755, Intel Xeon, Intel Xeon 6975P-C).", "search of the defect's forms with the learned potential PET-MAD, 4 runs (209 to 211 atoms): 196 to 342 s each on 16 vCPUs (AMD EPYC).", "r²SCAN single point with a search for lower states in our DFT code, 6 runs (209 to 211 atoms): 213 to 1,037 s each on 32 vCPUs (AMD EPYC, AMD EPYC 9755, Intel Xeon).", "r²SCAN rough single points on the proposed forms in our DFT code, 7 runs (209 to 211 atoms): 121 to 481 s each on 16 vCPUs (Intel Xeon, Intel Xeon 6975P-C, Intel Xeon Platinum 8259CL, Intel Xeon Platinum 8488C).", "HSE06 relaxation in our DFT code, 5 runs (209 to 210 atoms): 24 to 55 s each on one H200.", "HSE06 single point with a search for lower states in our DFT code, 3 runs (209 to 210 atoms): 61 to 66 s each on one H200.", "HISS single point with a search for lower states in our DFT code, 3 runs (209 to 210 atoms): 92 to 122 s each on one H200.", "TASK single point with a search for lower states in our DFT code, 3 runs (209 to 210 atoms): 364 to 469 s each on 32 vCPUs (AMD EPYC, Intel Xeon).", "relaxations with a learned potential, and not DFT, 7 runs (210 to 211 atoms): 7 to 16 s each on one shared H100.", "HSE06 relaxation in our DFT code, 5 runs (210 to 211 atoms): 468 to 1,737 s each on 32 vCPUs (AMD EPYC, Intel Xeon).", "HSE06 single point with a search for lower states in our DFT code, 4 runs (210 to 211 atoms): 2,539 to 3,563 s each on 32 vCPUs (AMD EPYC 9755, Intel Xeon).", "HISS single point with a search for lower states in our DFT code (210 atoms): 2,100 s on 32 vCPUs (Intel Xeon).", "r²SCAN displacements of hydrogen in our DFT code (210 atoms): 1,219 s on 16 vCPUs (Intel Xeon)."]}